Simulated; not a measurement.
{"formula": "Ba5Ca", "space_group": "C2/m", "property": "magnetic moments under pressure", "method": {"name": "r²SCAN, from cells of slightly less and more volume with the shape and atoms relaxed, at 0 K", "program": "dft", "known_error": "In our tests of r²SCAN on three strongly magnetic metals, the net moment's fall with pressure was within 12% of the measured one in two of them, but three times too small in YFe₂, and in 29 crystals whose d ln m/d ln V was 1 or more, another meta-GGA found no magnetic order in half, and typically differed by a factor of two in the rest."}, "caution": "Some of these results are doubtful; see the notes after them.", "values": {"log_moment_slope_with_log_volume": null, "hydrostatic_bulk_modulus_GPa": 8.8}, "structure": {"cell": {"a": 15.937, "b": 5.013, "c": 10.084, "beta": 109.38}, "sites": [["Ba", "2a", 0, 0, 0], ["Ba", "4i", 0.3348, 0, 0.1828], ["Ba", "4i", 0.3434, 0, 0.6541], ["Ca", "2c", 0, 0, 0.5]], "relaxed_in": "r²SCAN", "starting_structure": "a calculated one from the Alexandria database"}, "ground_state": {"method": "r²SCAN", "program": "dft", "energy_above_hull_meV_per_atom": 0, "magnetic_order": "ferrimagnetic", "kind_of_order_is_decided_in_this_method": false}, "notes_on_the_results": {"notes": ["With 2% less and more volume (steps of 0.02 in ln V), and the shape and atoms relaxed, in the same magnetic order, the pressure changes by +0.16 and −0.19 GPa, which is a bulk modulus of 8.8 GPa. Each 1% of volume changes a by 0.42%, b by 0.38% and c by 0.19%, and the angles too.", "The integral of the spin density's size, which is 0.60 μB per atom, changes by −0.94% when squeezed and by +0.21% when stretched. Those make no single slope, as where the spin state changes. The squeezed side alone gives a d ln m/d ln V of 0.47 and the stretched side 0.10, and neither counts as a result.", "The remaining notes are on the crystal's structure and ground state.", "The magnetic order is undecided, since a rougher run with opposed spins, which are slight within the atomic spheres, ended near or below parallel spins and wasn't followed up. DFT often gives a metal weak moments that the real one lacks, so this one's may not be real."]}, "run_times": {"this_property": ["r²SCAN relaxation in a fixed cell, 9 runs (6 atoms, 240 k-points, spin-polarised): from 44 s (1 step) to 98 s (3 steps) on 16 vCPUs (AMD EPYC), summing to 9.5 min."]}}